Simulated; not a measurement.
{"formula": "KCoF3", "space_group": "Pm-3m", "property": "the electronic and static permittivities, Born charges and optical vibrations at Γ", "method": {"name": "the dielectric response, starting from the crystal as relaxed in revPBE+D3", "program": "our DFT code", "run_in": "revPBE+D3", "as_run": ["Our DFT code calculated the response to a field and the vibrations at Γ by perturbation theory in revPBE+D3, for the relaxed crystal, in its magnetic order and averaged over that order's domains."], "by_quantity": ["birefringence: revPBE+D3, of the electrons alone, at long wavelengths; in size", "refractive index: revPBE+D3, of the electrons alone, at long wavelengths"], "in_general": "Perturbation theory gives the electronic permittivity and, except in most magnets, the Born charges. Where it can't take the ground state's functional, another stands in. Harmonic vibrations give the ions' part. Against measurements, r²SCAN's electronic permittivity was typically 5% off (HSE06's 2%), at worst 31% high or 66% low, and the top frequency 3%. Across 120 crystals, r²SCAN's static permittivity was typically 4% off below 20, and 21% above. Our DFT code gives the electrons' response and force constants. A repeat uses VASP. Our own scripts take slopes where runs give only forces or Berry phases, impose symmetry and sum rules, find the modes, and apply Gonze and Lee's formulas.", "caveats": ["In our tests r²SCAN's ε∞ was 7% above measurement in GaAs, but 29% in Cu₂O, whose band edge has d states."]}, "notes": ["Our DFT code calculated the response to a field and the vibrations at Γ by perturbation theory in revPBE+D3, for the relaxed crystal, in its magnetic order and averaged over that order's domains."], "caution": "Some of these results are doubtful; see the notes after them.", "values": {"electronic_permittivity": 2.92, "static_permittivity": 8.6, "refractive_index": 1.709, "birefringence": 0, "lowest_optical_vibration_at_Γ_in_cm⁻¹": 123, "highest_vibration_at_Γ_without_the_longitudinal_shift_in_cm⁻¹": 381, "highest_vibration_at_Γ_with_the_longitudinal_shift_in_cm⁻¹": 464}, "structure": {"cell": {"a": 4.123}, "sites": [["K", "1a", 0, 0, 0], ["Co", "1b", 0.5, 0.5, 0.5], ["F", "3c", 0, 0.5, 0.5]], "relaxed_in": "revPBE+D3", "starting_structure": "a measured one from the Crystallography Open Database"}, "notes_on_the_results": {"notes": ["Electronic permittivity ε∞, with the ions held: 2.92. Well below the gap and above the vibrations, the mean gives a refractive index of 1.709. In revPBE+D3, whose gaps are usually too narrow, the least direct gap is only 0.82 eV, so the index and the figures that follow from it may be too large. In our tests r²SCAN's ε∞ was 7% above measurement in GaAs, but 29% in Cu₂O, whose band edge has d states.", "Born charges in e, as means over directions: K +1.21, Co +2.37, F −1.19 (principal values −1.98, −0.80 and −0.80).", "Static permittivity, with the ions free and the cell held: 8.63. Of the 5.71 that the ions add to the mean, 2.41 comes from the vibration at 123 cm⁻¹ (kinetic energy 75% K, 13% F and 12% Co), 2.25 from that at 206 cm⁻¹ (63% F and 37% Co) and 1.05 from that at 381 cm⁻¹ (87% F and 13% Co). The polar vibrations' mean frequency, weighted by what each adds and taken over inverse squares, is 162 cm⁻¹.", "Optical vibrations at Γ, without the longitudinal shift, in cm⁻¹: 123* (×3), 163 (×3), 206* (×3), 381* (×3). Those marked * are infrared-active. The lowest one's kinetic energy is 75% K, 13% F and 12% Co, and the highest one's 87% F and 13% Co. With the field that a long polar wave brings, the highest frequency in any direction is 464 cm⁻¹, and that vibration's kinetic energy is 77% F and 21% Co."], "on_the_method": {"caveats": ["In revPBE+D3, whose gaps are usually too narrow, the least direct gap is only 0.82 eV, so the index and the figures that follow from it may be too large."]}}, "run_times": {"this_calculation": ["Our DFT code, revPBE+D3 DFPT Γ-point phonons, permittivity and Born charges with their ground state (10 atoms, 196 k-points, 256-point k-mesh for the field's response in a reduced basis, spin-polarised): 1.8 min on 16 vCPUs (AMD EPYC)."]}}